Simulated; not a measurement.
{"formula": "K2Zn3SnP4", "space_group": "Cm", "property": "orbital make-up of the electronic states", "method": {"name": "r²SCAN, with Löwdin's projections of the states", "program": "our DFT code", "known_error": "In our tests on 61 crystals, our DFT code and VASP agreed within 0.05 eV on a centre and 1 point on a share nine times in ten, but another choice of orbitals often changes a share by 10 to 60% of itself, and typically moves a centre by 0.1 eV, or by 0.3 for an early metal's d and 0.7 for a metal's p."}, "notes": ["Our DFT code projects the states on free atoms' orbitals, made orthogonal by Löwdin's method, and our own script averages over energy, so counts and shares are approximate.", "A shell's centre is the mean energy of the middle 80% of its filled states, over all its element's atoms, and its marks are the means around their 10% and 90% points. Its count includes its share of the bonds, so a formally empty shell has one too.", "In our tests against measurement (in arXiv:1505.05245 and arXiv:2007.11150), r²SCAN put the d states of Zn and Cd 1.6 to 3.2 eV too high.", "Energies are from the valence-band top, and states are counted down to −17 eV. A shell may have gaps between its marks, so its centre is a mean and needn't be a level. Weight in a distant band can pull a mark far out, and the centre too.", "The shares of the highest filled and the lowest empty state are means over any states that are degenerate with them. Those within 0.3 eV can differ, since a flatter band nearby can outweigh that state.", "The rest of the states lies in shells that aren't named, such as most elements' outer s, or in no orbital, as between the atoms. At the lowest empty state it is so large that the named shells are a poor description. Most metals' empty p shells aren't projected on, so their neighbours' counts and shares take in part of that weight.", "These states are calculated without spin–orbit coupling, which would split Sn 5p."], "caution": "The crystal's structure or ground state is in some doubt; see the notes after the results.", "values": {"filled_shells": {"K 3p": {"electrons_per_atom": 6.0, "centre_eV": -14.63, "lower_mark_eV": -14.8, "upper_mark_eV": -14.5}, "Zn 3d": {"electrons_per_atom": 10.0, "centre_eV": -7.07, "lower_mark_eV": -7.4, "upper_mark_eV": -6.6}, "Sn 5s": {"electrons_per_atom": 1.3, "centre_eV": -8.6, "lower_mark_eV": -12.2, "upper_mark_eV": -5.5}, "Sn 5p": {"electrons_per_atom": 2.3, "centre_eV": null, "lower_mark_eV": null, "upper_mark_eV": -2.3}, "P 3p": {"electrons_per_atom": 4.4, "centre_eV": -2.61, "lower_mark_eV": -5.9, "upper_mark_eV": -0.9}}, "shares_within_0.3_eV_of_the_valence_band_top_percent": {"P 3p": 89, "Zn 3d": 5, "the rest": 5}, "shares_within_0.3_eV_of_the_conduction_band_bottom_percent": {"P 3p": 30, "Sn 5s": 26, "Sn 5p": 10, "the rest": 33}, "shares_of_the_highest_filled_state_percent": {"P 3p": 91, "Zn 3d": 5, "the rest": 4}, "shares_of_the_lowest_empty_state_percent": {"Sn 5s": 27, "P 3p": 25, "Sn 5p": 8, "the rest": 41}}, "structure": {"cell": {"a": 17.607, "b": 4.052, "c": 7.01, "beta": 113.31}, "sites": [["K", "2a", 0, 0, 0], ["K", "2a", 0.4927, 0, 0.5], ["Zn", "2a", 0.1599, 0, 0.82], ["Zn", "2a", 0.2923, 0, 0.6175], ["Zn", "2a", 0.6685, 0, 0.3533], ["Sn", "2a", 0.804, 0, 0.1464], ["P", "2a", 0.1373, 0, 0.4731], ["P", "2a", 0.3543, 0, 0.0051], ["P", "2a", 0.6469, 0, 0.9861], ["P", "2a", 0.8482, 0, 0.5329]], "relaxed_in": "r²SCAN", "starting_structure": "a calculated one, made by putting other elements into a structure from the Materials Project or the Crystallography Open Database and relaxing it with the learned potential PET-OMat"}, "ground_state": {"method": "r²SCAN", "program": "our DFT code", "energy_above_hull_meV_per_atom": 10, "magnetic_order": "none"}, "notes_on_the_results": {"notes": ["Part of Sn 5p lies far down, among the s bands, which pull its lower mark down to −10.8 eV, and can pull its centre too, which comes out at −5.24 eV, so neither is given as a value.", "The highest energy at which K 3p holds most of the states is −14.45 eV, and the next band begins 1.95 eV above that.", "The remaining notes are on the crystal's structure and ground state.", "In r²SCAN, a gap as narrow as this crystal's is often half the real one, or less."]}, "run_times": {"this_property": ["Our DFT code, r²SCAN single point with density of states (10 atoms, 320 k-points, 1,764-point k-mesh for the density of states): 94 s on 16 vCPUs (Intel Xeon)."]}}